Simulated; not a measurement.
{"formula": "Rb3Bi2SbTe6", "space_group": "C2/m", "property": "electric field gradients and quadrupole couplings", "method": {"name": "r²SCAN+rVV10", "program": "dft", "known_error": "In our tests on 74 crystals, 83 quadrupole couplings of various elements lay typically 10% from the measured ones, and within 25% four times in five, though small ones can be far off."}, "notes": ["The gradients are for atoms at rest. Vzz is the tensor's principal value of largest size. A coupling is the size of eQVzz/h, for the isotope's tabulated quadrupole moment Q (Stone, IAEA, INDC(NDS)-0833, 2021, and for Bi arXiv:2503.19488). A site's number counts its element's sites in the structure's order. The gradients are calculated with harder PAW data than usual, which can change the gradients at elements other than Bi by about a tenth.", "Spin–orbit coupling is left out, which can move the gradients at and beside Bi, Sb and Te. In our tests it moved some heavy elements' by next to nothing, and Bi's in Bi₂Se₃ by over half.", "The remaining notes are on the crystal's structure and ground state.", "The ground state's two gaps alone don't show whether spin–orbit coupling has inverted the bands.", "Without spin–orbit coupling, the gap in r²SCAN+rVV10 of a compound of Pb, Bi or Po can be far wider than the real one, as it is in PbTe and Bi₂Te₃.", "With spin–orbit coupling a gap in r²SCAN+rVV10 is usually too narrow, unless the bands are inverted, so it needn't be nearer the real one than the gap without."], "caution": "Some of these results are doubtful; see the notes after them.", "values": {"sites": {"Rb1": {"Vzz_1e21_V_per_m2": -3.6, "asymmetry": 0.01, "isotope": "87Rb", "quadrupole_coupling_size_MHz": 11.6, "highest_NQR_line_MHz": 5.8}, "Rb2": {"Vzz_1e21_V_per_m2": -3.57, "asymmetry": 0.01, "isotope": "87Rb", "quadrupole_coupling_size_MHz": 11.5, "highest_NQR_line_MHz": 5.75}, "Bi": {"Vzz_1e21_V_per_m2": 1.34, "asymmetry": 0.03, "Vzz_axis": "at 56° to its shortest bond (to Te)", "isotope": "209Bi", "quadrupole_coupling_size_MHz": 13.7, "highest_NQR_line_MHz": 2.29}, "Sb": {"Vzz_1e21_V_per_m2": 0.74, "asymmetry": 0.03, "isotope": "121Sb", "quadrupole_coupling_size_MHz": 9.73, "highest_NQR_line_MHz": 2.92}, "Te1": {"Vzz_1e21_V_per_m2": -5.52, "asymmetry": 0.81}, "Te2": {"Vzz_1e21_V_per_m2": -5.82, "asymmetry": 0.75}}}, "structure": {"cell": {"a": 7.844, "b": 13.586, "c": 8.902, "beta": 107.08}, "sites": [["Rb", "2a", 0, 0, 0], ["Rb", "4g", 0, 0.3314, 0], ["Bi", "4h", 0, 0.1664, 0.5], ["Sb", "2d", 0, 0.5, 0.5], ["Te", "4i", 0.2407, 0, 0.7046], ["Te", "8j", 0.2317, 0.3361, 0.7037]], "relaxed_in": "r²SCAN+rVV10", "starting_structure": "a calculated one from the Alexandria database"}, "ground_state": {"method": "r²SCAN+rVV10", "program": "dft", "energy_above_hull_meV_per_atom": 1, "magnetic_order": "none"}, "notes_on_the_results": {"notes": ["By Löwdin's projections, Bi's p orbital along the axis of Vzz holds 0.84 electrons, and the two across it 0.83 each on average. These counts move charge from anions to cations, so they compare only between sites with like neighbours, and to about 0.03 electron. In our tests an imbalance of under 0.2 electron followed the gradient poorly.", "Where the asymmetry is near 1, Vzz's sign and axis say little."]}, "run_times": {"this_property": ["r²SCAN+rVV10 single point with electric field gradients (12 atoms, 100 k-points, 800 eV cutoff): 36 s on 16 vCPUs (Intel Xeon).", "r²SCAN+rVV10 single point (12 atoms, 100 k-points): 20 s on 16 vCPUs (Intel Xeon).", "Together these used 15 vCPU-minutes."]}}